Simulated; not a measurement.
{"formula": "Sc2AuSe", "space_group": "Cmcm", "property": "electric field gradients and quadrupole couplings", "method": {"name": "r²SCAN", "program": "dft", "known_error": "These runs use's own PAW data, which differ from the ground state's."}, "notes": ["The gradients are for atoms at rest. Vzz is the tensor's principal value of largest size. A coupling is the size of eQVzz/h, for the isotope's tabulated quadrupole moment Q (Stone, IAEA, INDC(NDS)-0833, 2021). A site's number counts its element's sites in the structure's order.", "Spin–orbit coupling is left out, which can move the gradients at and beside Au. In our tests it moved some heavy elements' by next to nothing, and Bi's in Bi₂Se₃ by over half."], "caution": "Some of these results are doubtful; see the notes after them.", "structure": {"cell": {"a": 3.753, "b": 21.577, "c": 4.043}, "sites": [["Sc", "4c", 0, 0.066, 0.25], ["Sc", "4c", 0, 0.3221, 0.25], ["Au", "4c", 0, 0.4523, 0.25], ["Se", "4c", 0, 0.1927, 0.25]], "relaxed_in": "r²SCAN", "starting_structure": "a calculated one from the Alexandria database"}, "values": {"sites": {"Sc1": {"Vzz_1e21_V_per_m2": 2.0, "asymmetry": 0.11, "isotope": "45Sc", "quadrupole_coupling_size_MHz": 10.6, "highest_NQR_line_MHz": 2.28}, "Sc2": {"Vzz_1e21_V_per_m2": -2.59, "asymmetry": 0.06, "isotope": "45Sc", "quadrupole_coupling_size_MHz": 13.8, "highest_NQR_line_MHz": 2.95}, "Au": {"Vzz_1e21_V_per_m2": -24.5, "asymmetry": 0.73, "Vzz_axis": "along b (towards a neighbouring Sc)", "isotope": "197Au", "quadrupole_coupling_size_MHz": 324, "highest_NQR_line_MHz": 176}, "Se": {"Vzz_1e21_V_per_m2": 3.53, "asymmetry": 0.29}}}, "ground_state": {"method": "r²SCAN", "program": "dft", "energy_above_hull_meV_per_atom": 4, "magnetic_order": "none"}, "notes_on_the_results": {"notes": ["By Löwdin's projections in the DFT code, Au's d orbitals hold 9.55 electrons, and dxy + dx²−y² − (dxz + dyz)/2 − dz² is +0.01, with z along the axis of Vzz. These counts move charge from anions to cations, so they compare only between sites with like neighbours, and to about 0.03 electron. A positive imbalance makes Vzz more positive, but uneven p orbitals, which aren't counted, often outweigh it.", "The gradient at Au is less sure than the known error says. Those of linear gold(I) were 11 to 38% too small, and those of square-planar gold(III) up to 1.9 mm/s off, most of all where the measured one is near zero.", "At Sc1, Sc2 and Se, a coarser mesh of k-points may change the gradient by up to a quarter, or by 0.04 × 10²¹ V/m² where it is small."]}, "run_times": {"this_property": ["r²SCAN single point with electric field gradients (8 atoms, 2,500 k-points): 2.2 min on 4 vCPUs (Intel Xeon).", "r²SCAN single point with electric field gradients on a coarser k-mesh as a check (8 atoms, 1,404 k-points): 99 s on 4 vCPUs (Intel Xeon).", "r²SCAN single point (8 atoms, 540 k-points): 33 s on 4 vCPUs (AMD EPYC).", "Together these used 18 vCPU-minutes."]}}